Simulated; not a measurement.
{"formula": "NaAcSn2Br8", "space_group": "P2/m", "property": "orbital make-up of the electronic states", "method": {"name": "r²SCAN+rVV10, with Löwdin's projections of the states", "program": "our DFT code", "known_error": "In our tests on 61 crystals, our DFT code and VASP agreed within 0.05 eV on a centre and 1 point on a share nine times in ten, but another choice of orbitals often changes a share by 10 to 60% of itself, and typically moves a centre by 0.1 eV, or by 0.3 for an early metal's d and 0.7 for a metal's p."}, "notes": ["Our DFT code projects the states on free atoms' orbitals, made orthogonal by Löwdin's method, and our own script averages over energy, so counts and shares are approximate.", "A shell's centre is the mean energy of the middle 80% of its filled states, over all its element's atoms, and its marks are the means around their 10% and 90% points. Its count includes its share of the bonds, so a formally empty shell has one too.", "Energies are from the valence-band top, and states are counted down to −12 eV, or −17 for Ac 6d, Sn 5s, Sn 5p and Br 4p. A shell may have gaps between its marks, so its centre is a mean and needn't be a level. Weight in a distant band can pull a mark far out, and the centre too.", "The shares of the highest filled and the lowest empty state are means over any states that are degenerate with them. Those within 0.3 eV can differ, since a flatter band nearby can outweigh that state.", "The rest of the states lies in shells that aren't named, such as most elements' outer s, or in no orbital, as between the atoms. Most metals' empty p shells aren't projected on, so their neighbours' counts and shares take in part of that weight.", "The d shell of Ac is wide enough to take in part of the neighbours' states, so its weight in the filled states can be too high.", "The f shell of Ac is empty in the free atom, so its count is mixed in from other states, and its weight in the filled states depends much on the projection.", "These states are calculated without spin–orbit coupling, which would split Br 4p and Sn 5p.", "The remaining notes are on the crystal's structure and ground state.", "The gap of a halide in r²SCAN+rVV10 is typically 25 to 35% too narrow, by our tests."], "values": {"filled_shells": {"Ac 6d": {"electrons_per_atom": 1.6, "centre_eV": null, "lower_mark_eV": null, "upper_mark_eV": -1.5}, "Ac 5f": {"electrons_per_atom": 0.4, "centre_eV": -2.0, "lower_mark_eV": -3.2, "upper_mark_eV": -0.9}, "Sn 5s": {"electrons_per_atom": 2.0, "centre_eV": -4.92, "lower_mark_eV": -7.1, "upper_mark_eV": -0.3}, "Sn 5p": {"electrons_per_atom": 1.4, "centre_eV": null, "lower_mark_eV": null, "upper_mark_eV": -2.4}, "Br 4p": {"electrons_per_atom": 5.4, "centre_eV": -2.23, "lower_mark_eV": -3.6, "upper_mark_eV": -1.2}}, "shares_within_0.3_eV_of_the_valence_band_top_percent": {"Br 4p": 67, "Sn 5s": 28, "Ac 6d": 1, "Ac 5f": 1, "Sn 5p": 1, "the rest": 2}, "shares_within_0.3_eV_of_the_conduction_band_bottom_percent": {"Sn 5p": 74, "Br 4p": 9, "Ac 6d": 4, "Ac 5f": 1, "the rest": 13}, "shares_of_the_highest_filled_state_percent": {"Br 4p": 70, "Sn 5s": 28, "Ac 6d": 1, "Sn 5p": 1, "the rest": 1}, "shares_of_the_lowest_empty_state_percent": {"Sn 5p": 75, "Br 4p": 7, "Ac 6d": 2, "the rest": 17}}, "structure": {"cell": {"a": 6.762, "b": 8.851, "c": 7.064, "beta": 90.88}, "sites": [["Na", "1a", 0, 0, 0], ["Ac", "1b", 0, 0.5, 0], ["Sn", "2l", 0.5, 0.2339, 0.5], ["Br", "2m", 0.2536, 0, 0.649], ["Br", "2n", 0.2445, 0.5, 0.6442], ["Br", "4o", 0.2533, 0.2409, 0.1479]], "relaxed_in": "r²SCAN+rVV10", "starting_structure": "a calculated one from the Alexandria database"}, "ground_state": {"method": "r²SCAN+rVV10", "program": "our DFT code", "energy_above_hull_meV_per_atom": 86, "magnetic_order": "none"}, "notes_on_the_results": {"notes": ["Part of Ac 6d lies far down, among the s bands, which pull its lower mark down to −14.5 eV, and can pull its centre too, which comes out at −4.42 eV, so neither is given as a value.", "Part of Sn 5p lies far down, among the s bands, which pull its lower mark down to −14.3 eV, and can pull its centre too, which comes out at −4.28 eV, so neither is given as a value."]}, "run_times": {"this_property": ["Our DFT code, r²SCAN+rVV10 single point with density of states (12 atoms, 48 k-points, 448-point k-mesh for the density of states): 29 s on 16 vCPUs (Intel Xeon)."]}}